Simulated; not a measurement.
{"material": "amorphous SiO₂/largely crystalline HfO₂ with an oxide layer of 50% Al and 50% Zr", "family": "dipole layers between amorphous silica and largely crystalline hafnia", "design": {"dopant": "Al", "codopant": "Zr", "share": 50}, "added_cations_1e14_per_cm2": {"Al": 3.63, "Zr": 3.63}, "method": "Learned potentials made this structure. NEP89 quenched the two films, and PET-MAD relaxed them, and then, with every mass set to 25 u, melted the middle of the stack at 5000 K, held it at 3200 K for 4.5 ps, cooled it to 1400 K in 9 ps and then to 100 K, and relaxed it. r²SCAN at 500 eV (PAW, Γ point, dipole correction) then relaxed it for up to 12 steps, towards 0.12 eV/Å. Atoms tagged 0 stayed where the potentials put them, and those tagged 2 moved as one body. The undoped stacks' and crystalline oxides' values were calculated beforehand in the DFT code, with the same PAW files. A threshold shift is the vacuum step of a blank, which is the same stack with a layer of HfO₂, less this stack's.", "check_against_measurements": "This method missed its check: for six elements, differences between mean shifts were 0.32 V off, where 0.25 was allowed and predicting no change gives 0.44. That supports a large change's direction, and not its size. The other quantities are unchecked. Measured with Al alone, in other stacks: +40 mV for each 10¹⁴/cm² (Suarez-Segovia et al., IEEE Electron Device Letters), and +0.12 V for 0.56 nm of its oxide (Zheng et al., IEEE Transactions on Electron Devices, 2022). No measured shift was compared for Zr.", "limits": "There is no silicon channel, gate metal or fixed charge, and the layer was put at the interface by hand. The potentials have no explicit long-range electrostatics. PET-MAD's energies favour large dipoles more than r²SCAN's do, so it probably exaggerates differences between layers. The slab's free faces can set its gap. The melt's height is fixed by an assumed volume for each oxide, which the added thickness mostly repeats.", "note": "This is one small glass. Its step scatters from glass to glass by 0.6 to 1.2 V, depending on the layer, so only the mean of many is a prediction. A state's shares are as the DFT code divides it among the atoms, and another division would give other shares.", "zero_of_the_shifts": "The blank only adds HfO₂ to HfO₂, which should shift nothing, yet its vacuum step lies 0.26 ± 0.05 V from that of the stack with no layer, for an unknown cause. So the zero of these shifts is unsure by about that much, and those from the blank were mostly more negative than the measured ones.", "threshold_shift_of_all_cells_V": {"mean": 0.092, "standard_error": 0.076, "cells": 128, "mean_from_the_stack_with_no_layer": 0.357}, "r2SCAN": {"vacuum_step_hafnia_less_silica_eV": -3.609, "slab_gap_eV": 2.165, "highest_filled_state_shares": {"O": 0.94, "Si": 0.05, "Hf": 0.0, "Zr": 0.0, "Al": 0.01}, "lowest_empty_state_shares": {"O": 0.4, "Si": 0.0, "Hf": 0.6, "Zr": 0.0, "Al": 0.0}, "threshold_shift_V": 1.983, "largest_force_left_eV_per_angstrom": 0.105, "dopants": {"Al": {"effective_coordination_number": 4.34, "oxygen_bond_angstrom": 1.807, "share_of_its_oxygens_on_Si": 0.56, "share_of_its_oxygens_on_Hf": 0.44}, "Zr": {"effective_coordination_number": 5.87, "oxygen_bond_angstrom": 2.111, "share_of_its_oxygens_on_Si": 0.3, "share_of_its_oxygens_on_Hf": 0.7}}, "Si_O_Si_bridges": 38, "oxygens_on_one_Si": 20, "O_O_bonds": 0}, "structure_from_the_learned_potentials": {"cell_angstrom": [10.5, 10.5, 29.0], "elements": "O Si O O O O O O O O O O O Si Si Si O O Si Si O O O O Si Si O Si Si O Si O Si O O O O Si O Si Si O O O Si O O O O O Si O O O O O O O Si O Si O Si O O Si Si Si Si O O O O Hf O O O Hf O O O Hf O O Hf O O Hf Hf O O Hf O O O O Hf O O O O Hf Hf O Hf O Hf Hf O Hf O O O Hf O O Hf O O Hf O O O Hf Hf O Hf O O O O Hf Hf O O Hf O O O O O Hf O O Zr O Al Al Zr O O Zr O O O Zr Al O O O O Al O O O O", "tags": "1001100011101111001100100000111001101100011111010110100111100001110011001211212221112211222111111221212222212112122211212211211122122112211122211111111111111111111111", "positions_angstrom": [[6.291, 10.014, 13.038], [8.002, 7.991, 6.137], [7.133, 3.147, 7.508], [8.039, 6.479, 9.593], [1.266, 6.592, 10.511], [8.863, 3.274, 5.6], [6.727, 7.056, 5.75], [1.797, 2.548, 8.587], [9.132, 8.939, 9.893], [2.595, 6.93, 12.992], [3.18, 8.121, 9.829], [3.029, 1.208, 6.673], [0.373, 8.87, 11.752], [3.802, 4.071, 14.468], [10.168, 3.987, 11.851], [8.329, 5.583, 16.562], [7.755, 9.486, 5.476], [6.931, 1.698, 5.251], [4.056, 6.411, 12.441], [5.044, 9.39, 12.207], [6.109, 5.636, 7.883], [7.339, 0.576, 7.612], [0.333, 3.213, 10.562], [2.779, 5.827, 8.489], [5.842, 5.8, 6.296], [6.678, 1.872, 8.378], [9.803, 2.257, 8.056], [6.895, 0.259, 6.053], [4.608, 8.742, 9.456], [9.039, 8.714, 15.188], [10.0, 7.452, 15.162], [10.271, 7.116, 8.268], [10.006, 3.238, 6.738], [8.91, 0.245, 11.853], [8.597, 3.922, 11.452], [5.298, 10.439, 6.055], [6.334, 4.739, 10.404], [7.142, 3.417, 11.011], [10.113, 4.796, 7.183], [2.876, 5.554, 6.889], [8.895, 7.682, 8.927], [7.109, 2.222, 9.879], [6.697, 2.548, 12.335], [5.269, 9.655, 10.617], [9.979, 9.902, 10.906], [6.992, 1.001, 15.246], [8.03, 8.326, 7.722], [3.796, 5.851, 10.952], [1.516, 6.285, 6.304], [3.877, 2.543, 13.983], [0.241, 2.021, 14.411], [4.183, 9.732, 8.221], [4.52, 5.178, 13.453], [0.881, 2.665, 6.088], [4.234, 6.1, 6.166], [0.23, 0.613, 9.995], [6.866, 5.468, 15.988], [0.004, 3.01, 13.186], [2.707, 6.57, 9.916], [3.01, 3.944, 6.696], [10.464, 6.344, 6.844], [6.355, 4.455, 5.481], [4.367, 0.51, 7.259], [0.025, 5.455, 12.31], [0.484, 7.404, 13.923], [6.482, 6.056, 9.391], [2.219, 2.569, 7.007], [7.271, 3.165, 5.895], [0.384, 2.117, 9.349], [5.616, 7.444, 9.451], [9.401, 7.14, 5.838], [5.075, 1.674, 8.161], [7.24, 9.904, 19.773], [9.112, 10.107, 23.321], [0.448, 9.982, 19.734], [9.036, 1.658, 17.977], [5.612, 8.644, 21.927], [9.013, 5.956, 19.667], [2.112, 0.867, 21.741], [2.113, 3.392, 21.929], [7.363, 0.901, 23.696], [7.079, 8.402, 18.332], [1.86, 1.91, 18.099], [3.909, 2.013, 19.867], [7.361, 7.525, 22.217], [3.86, 6.151, 23.688], [0.36, 10.212, 16.619], [2.12, 0.671, 19.7], [2.112, 10.109, 23.322], [3.863, 8.959, 23.748], [9.11, 0.861, 21.738], [5.489, 0.48, 19.691], [5.601, 4.049, 18.282], [7.478, 4.637, 19.762], [2.283, 4.657, 14.694], [2.444, 9.85, 17.98], [7.344, 3.036, 18.444], [3.862, 0.901, 23.692], [2.112, 8.642, 21.93], [9.376, 1.107, 14.516], [5.613, 6.118, 21.736], [1.937, 5.802, 19.524], [3.862, 2.276, 22.222], [9.112, 3.387, 21.932], [5.612, 4.86, 23.318], [7.359, 3.711, 23.747], [3.861, 7.528, 22.219], [0.232, 3.134, 18.09], [7.361, 8.959, 23.744], [5.464, 0.301, 16.323], [6.18, 1.39, 17.961], [0.363, 3.708, 23.747], [7.326, 7.221, 20.084], [5.613, 10.11, 23.321], [9.114, 8.638, 21.929], [0.359, 6.149, 23.697], [9.096, 0.439, 19.65], [3.968, 6.968, 15.741], [9.116, 6.111, 21.736], [2.092, 0.761, 16.351], [2.106, 6.116, 21.738], [3.863, 3.71, 23.747], [3.691, 4.792, 19.698], [7.601, 0.964, 13.113], [0.362, 7.522, 22.222], [5.662, 6.768, 17.951], [5.534, 5.705, 19.672], [8.486, 6.725, 17.776], [0.363, 8.958, 23.749], [7.362, 6.152, 23.688], [3.721, 9.956, 20.142], [2.112, 4.86, 23.32], [7.361, 2.274, 22.222], [3.939, 1.692, 16.887], [7.423, 1.949, 20.12], [0.362, 2.273, 22.221], [5.612, 3.393, 21.927], [8.831, 4.195, 17.359], [4.14, 7.316, 20.115], [0.215, 7.23, 19.899], [5.615, 0.867, 21.74], [9.112, 4.859, 23.321], [0.36, 0.899, 23.693], [2.331, 7.425, 18.416], [0.643, 8.683, 18.078], [6.972, 9.386, 16.57], [3.318, 0.882, 13.743], [0.759, 7.116, 12.096], [3.696, 3.341, 18.018], [1.938, 4.446, 17.872], [4.415, 4.299, 16.022], [8.759, 10.408, 16.156], [0.25, 2.036, 19.999], [5.148, 9.422, 18.203], [0.666, 7.425, 16.363], [2.22, 6.591, 14.967], [5.231, 5.914, 16.372], [0.591, 2.473, 15.986], [9.306, 5.993, 15.362], [4.989, 7.752, 12.5], [9.034, 9.332, 18.151], [3.678, 8.593, 18.912], [3.718, 10.233, 12.568], [3.713, 10.43, 15.265], [1.592, 1.051, 14.256], [0.088, 4.681, 19.467]]}, "structure_after_r2SCAN": {"cell_angstrom": [10.5, 10.5, 29.0], "elements": "O Si O O O O O O O O O O O Si Si Si O O Si Si O O O O Si Si O Si Si O Si O Si O O O O Si O Si Si O O O Si O O O O O Si O O O O O O O Si O Si O Si O O Si Si Si Si O O O O Hf O O O Hf O O O Hf O O Hf O O Hf Hf O O Hf O O O O Hf O O O O Hf Hf O Hf O Hf Hf O Hf O O O Hf O O Hf O O Hf O O O Hf Hf O Hf O O O O Hf Hf O O Hf O O O O O Hf O O Zr O Al Al Zr O O Zr O O O Zr Al O O O O Al O O O O", "tags": "1001100011101111001100100000111001101100011111010110100111100001110011001211212221112211222111111221212222212112122211212211211122122112211122211111111111111111111111", "positions_angstrom": [[5.966, 10.158, 13.083], [8.002, 7.991, 6.137], [7.133, 3.147, 7.508], [7.998, 6.514, 9.613], [1.122, 6.732, 10.442], [8.863, 3.274, 5.6], [6.727, 7.056, 5.75], [1.797, 2.548, 8.587], [9.102, 8.96, 9.881], [2.209, 7.086, 12.99], [3.097, 8.16, 9.791], [3.029, 1.208, 6.673], [0.25, 9.039, 11.776], [3.305, 4.225, 14.422], [9.984, 4.142, 11.707], [7.733, 5.799, 16.392], [7.755, 9.486, 5.476], [6.931, 1.698, 5.251], [3.703, 6.582, 12.492], [4.74, 9.533, 12.219], [6.109, 5.636, 7.883], [7.339, 0.576, 7.612], [0.26, 3.344, 10.5], [2.779, 5.827, 8.489], [5.842, 5.8, 6.296], [6.678, 1.872, 8.378], [9.803, 2.257, 8.056], [6.895, 0.259, 6.053], [4.54, 8.763, 9.46], [8.532, 8.974, 15.001], [9.442, 7.67, 14.991], [10.271, 7.116, 8.268], [10.006, 3.238, 6.738], [8.67, 0.311, 11.76], [8.437, 4.019, 11.301], [5.298, 10.439, 6.055], [6.168, 4.822, 10.372], [6.974, 3.509, 10.937], [10.113, 4.796, 7.183], [2.876, 5.554, 6.889], [8.895, 7.682, 8.927], [7.024, 2.248, 9.892], [6.489, 2.707, 12.287], [5.115, 9.692, 10.657], [9.845, 10.011, 10.881], [6.563, 1.266, 15.16], [8.03, 8.326, 7.722], [3.566, 5.944, 11.03], [1.516, 6.285, 6.304], [3.429, 2.701, 13.94], [-0.184, 2.2, 14.285], [4.183, 9.732, 8.221], [4.123, 5.364, 13.546], [0.881, 2.665, 6.088], [4.234, 6.1, 6.166], [0.147, 0.727, 10.057], [6.259, 5.629, 15.861], [-0.301, 3.191, 13.075], [2.574, 6.628, 9.875], [3.01, 3.944, 6.696], [10.464, 6.344, 6.844], [6.355, 4.455, 5.481], [4.367, 0.51, 7.259], [-0.206, 5.613, 12.188], [0.003, 7.548, 13.823], [6.435, 6.115, 9.372], [2.219, 2.569, 7.007], [7.271, 3.165, 5.895], [0.36, 2.188, 9.338], [5.557, 7.484, 9.472], [9.401, 7.14, 5.838], [5.075, 1.674, 8.161], [6.632, 10.135, 19.637], [8.486, 10.342, 23.162], [-0.16, 10.225, 19.591], [8.468, 1.874, 17.83], [4.986, 8.878, 21.769], [8.411, 6.2, 19.501], [1.486, 1.101, 21.582], [1.486, 3.626, 21.77], [6.736, 1.135, 23.538], [6.47, 8.631, 18.18], [1.285, 2.144, 17.974], [3.297, 2.236, 19.764], [6.735, 7.759, 22.059], [3.234, 6.386, 23.53], [-0.186, 10.439, 16.518], [1.52, 0.89, 19.554], [1.486, 10.343, 23.164], [3.237, 9.194, 23.59], [8.484, 1.095, 21.579], [4.882, 0.709, 19.528], [4.994, 4.212, 18.24], [6.902, 4.869, 19.602], [1.775, 4.777, 14.578], [1.873, 10.064, 17.865], [6.76, 3.268, 18.283], [3.236, 1.136, 23.534], [1.486, 8.876, 21.771], [8.944, 1.306, 14.392], [4.986, 6.352, 21.577], [1.317, 6.035, 19.362], [3.236, 2.511, 22.063], [8.486, 3.621, 21.774], [4.986, 5.095, 23.159], [6.733, 3.945, 23.589], [3.234, 7.762, 22.06], [-0.354, 3.353, 17.935], [6.735, 9.193, 23.585], [4.986, 0.554, 16.143], [5.645, 1.596, 17.813], [-0.263, 3.942, 23.589], [6.713, 7.452, 19.937], [4.987, 10.344, 23.162], [8.487, 8.872, 21.771], [-0.267, 6.384, 23.539], [8.484, 0.657, 19.496], [3.356, 7.16, 15.698], [8.489, 6.345, 21.578], [1.592, 0.956, 16.234], [1.48, 6.35, 21.58], [3.236, 3.945, 23.588], [3.062, 5.029, 19.551], [7.329, 1.065, 12.965], [-0.265, 7.756, 22.064], [5.078, 6.96, 17.817], [4.935, 5.913, 19.526], [7.871, 6.942, 17.61], [-0.264, 9.192, 23.59], [6.735, 6.386, 23.53], [3.122, 10.177, 20.013], [1.485, 5.094, 23.162], [6.735, 2.508, 22.064], [3.395, 1.87, 16.832], [6.816, 2.192, 19.968], [-0.264, 2.507, 22.063], [4.986, 3.628, 21.768], [8.26, 4.413, 17.173], [3.528, 7.544, 19.964], [-0.4, 7.461, 19.78], [4.988, 1.102, 21.582], [8.486, 5.093, 23.162], [-0.266, 1.133, 23.534], [1.714, 7.665, 18.286], [0.041, 8.919, 17.927], [6.416, 9.598, 16.418], [2.868, 1.046, 13.62], [0.534, 7.266, 11.993], [3.08, 3.563, 17.894], [1.321, 4.692, 17.716], [3.835, 4.473, 16.009], [8.222, 10.635, 16.028], [-0.35, 2.278, 19.86], [4.564, 9.636, 18.074], [0.029, 7.615, 16.268], [1.637, 6.708, 14.907], [4.644, 6.115, 16.243], [0.115, 2.66, 15.858], [8.671, 6.248, 15.174], [4.617, 7.923, 12.606], [8.435, 9.551, 18.023], [3.076, 8.826, 18.765], [3.423, 10.432, 12.479], [3.223, 10.629, 15.164], [1.141, 1.202, 14.15], [-0.531, 4.918, 19.304]]}, "run_times": ["melt and quench of 2 cells with the learned potential PET-MAD, 64 runs (166 atoms): 2,160 to 4,729 s each on 4 vCPUs (Intel Xeon).", "r²SCAN relaxation, 128 runs (166 atoms): 83 to 837 s each on 16 vCPUs (AMD EPYC, Intel Xeon).", "HSE06 single point, 4 runs (166 atoms): 379 to 714 s each on 16 vCPUs (AMD EPYC, Intel Xeon)."]}